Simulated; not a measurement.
{"formula": "RbFeMo2O8", "space_group": "C2/m", "property": "the optical frequencies, with the atoms that move in each", "method": {"name": "lattice dynamics at Γ, starting from the crystal as relaxed in MS2", "program": "VASP 6.6.1", "run_in": "MS2", "as_run": ["VASP calculated the vibrations at Γ from displacements in MS2, for the relaxed crystal, in its magnetic order."], "in_general": "The harmonic frequencies at the zone centre of the primitive cell are calculated in the ground state's own method and magnetic order, for a metal or an insulator. They leave out the longitudinal shift, anharmonicity and the rest of the zone, so they can't show that a crystal is stable. Against 15 or more crystals' measurements, r²SCAN's and HSE06's highest frequency was typically 2 or 3% off, more if soft. Our DFT code gives the force constants, or VASP the forces on displaced atoms, from which our own scripts take them. The scripts impose the crystal's symmetry and the acoustic sum rule, and find the modes."}, "notes": ["VASP calculated the vibrations at Γ from displacements in MS2, for the relaxed crystal, in its magnetic order."], "structure": {"cell": {"a": 8.917, "b": 5.632, "c": 8.041, "beta": 93.75}, "sites": [["Rb", "2a", 0, 0, 0], ["Fe", "2c", 0, 0, 0.5], ["Mo", "4i", 0.3689, 0, 0.6929], ["O", "4i", 0.2102, 0, 0.5501], ["O", "4i", 0.3177, 0, 0.8958], ["O", "8j", 0.0186, 0.2397, 0.3331]], "relaxed_in": "MS2", "starting_structure": "a calculated one from the Materials Project"}, "values": {"lowest_optical_vibration_at_Γ_in_cm⁻¹": 31, "highest_vibration_at_Γ_without_the_longitudinal_shift_in_cm⁻¹": 955}, "notes_on_the_results": {"notes": ["Optical vibrations at Γ in cm⁻¹, each with the element that has the largest share of its kinetic energy: 31 (92% O), 56 (81% Rb), 59 (80% Rb), 92 (53% Mo), 96 (80% Rb), 104 (53% O), 141 (52% Mo), 157 (86% O), 159 (96% O), 190 (96% O), 229 (99% O), 242 (46% Fe), 248 (68% O), 292 (47% O), 317 (95% O), 326 (81% O), 332 (63% O), 350 (77% O), 355 (100% O), 356 (79% O), 391 (99% O), 402 (60% Fe), 415 (94% O), 444 (62% O), 468 (61% O), 755 (81% O), 765 (83% O), 798 (85% O), 803 (84% O), 876 (82% O), 941 (90% O), 947 (96% O), 955 (89% O). In a polar crystal these are the transverse frequencies.", "Each element's frequency in cm⁻¹, if one of its atoms moved in every primitive cell, all in step, with the other atoms held, as a root mean square over sites and directions: Rb 68, Fe 339, Mo 401 and O 523. The root mean square of all the frequencies at Γ, with the three acoustic ones as zero, is 468 cm⁻¹."]}, "run_times": {"this_calculation": ["VASP, MS2 forces in one displaced cell for Γ phonons, 26 runs (12 atoms, 75 k-points, spin-polarised): 9.0 to 37 min each on 16 vCPUs, summing to 5.8 h."]}}